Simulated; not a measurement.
{"formula": "Co2Ni5Rh", "space_group": "Pbam", "property": "orbital make-up of the electronic states", "method": {"name": "r²SCAN, with Löwdin's projections of the states", "program": "our DFT code", "known_error": "In our tests on 61 crystals, our DFT code and VASP agreed within 0.05 eV on a centre and 1 point on a share nine times in ten, but another choice of orbitals often changes a share by 10 to 60% of itself, and typically moves a centre by 0.1 eV, or by 0.3 for an early metal's d and 0.7 for a metal's p."}, "notes": ["Our DFT code projects the states on free atoms' orbitals, made orthogonal by Löwdin's method, and our own script averages over energy, so counts and shares are approximate.", "A shell's centre is the mean energy of the middle 80% of its filled states, over all its element's atoms, and its marks are the means around their 10% and 90% points. Its count includes its share of the bonds, so a formally empty shell has one too.", "Energies are from the Fermi level, and states are counted down to −12 eV. A shell may have gaps between its marks, so its centre is a mean and needn't be a level. Weight in a distant band can pull a mark far out, and the centre too.", "Densities of states are of both spins, and are converged to about 5%, except beside narrow peaks and in dips. Those at the Fermi level are averaged over about 0.1 eV, so beside a steep edge they take in its tail.", "The rest of the states lies in shells that aren't named, such as most elements' outer s, or in no orbital, as between the atoms. Most metals' empty p shells aren't projected on, so their neighbours' counts and shares take in part of that weight.", "The remaining notes are on the crystal's structure and ground state.", "r²SCAN puts the magnetic metals Cr, Fe and Co too low in energy beside many of their compounds, so one that has been made can seem unstable, most of all where that element is among its competing phases.", "r²SCAN can give a metal moments that are too large, or that the real one lacks, and can choose the wrong order."], "caution": "The crystal's structure or ground state is in some doubt; see the notes after the results.", "structure": {"cell": {"a": 5.066, "b": 10.127, "c": 3.471}, "sites": [["Co", "4g", 0.2503, 0.128, 0], ["Ni", "2b", 0, 0, 0.5], ["Ni", "4g", 0.2379, 0.8721, 0], ["Ni", "4h", 0.0079, 0.2487, 0.5], ["Rh", "2d", 0, 0.5, 0.5]], "relaxed_in": "r²SCAN", "starting_structure": "a calculated one from the Alexandria database"}, "values": {"filled_shells": {"Co 3d": {"electrons_per_atom": 7.7, "centre_eV": -3.04, "lower_mark_eV": -5.1, "upper_mark_eV": -0.8}, "Ni 3d": {"electrons_per_atom": 8.8, "centre_eV": -2.37, "lower_mark_eV": -4.4, "upper_mark_eV": -0.9}, "Rh 4d": {"electrons_per_atom": 8.4, "centre_eV": -3.34, "lower_mark_eV": -5.5, "upper_mark_eV": -0.9}}, "states_at_the_fermi_level_per_eV_per_atom": 0.77, "mean_states_per_eV_per_atom_in_ranges_from_the_fermi_level": {"−1.5 to 0 eV": 1.47, "−0.3 to 0 eV": 0.85, "0 to 0.3 eV": 0.85, "0 to 1.5 eV": 0.87}, "shares_at_the_fermi_level_percent": {"Ni 3d": 54, "Co 3d": 29, "Rh 4d": 7, "the rest": 10}, "states_at_the_fermi_level_per_eV_per_atom_of_its_element": {"Co 3d": 0.9, "Ni 3d": 0.66, "Rh 4d": 0.43}}, "ground_state": {"method": "r²SCAN", "program": "our DFT code", "energy_above_hull_meV_per_atom": 12, "magnetic_order": "ferromagnetic"}, "notes_on_the_results": {"notes": ["Within 1.5 eV of the Fermi level the density of states, per eV and atom and averaged over about 0.1 eV, is highest (2.78) at the lower end of that range. Within 1.5 eV of the Fermi level it is lowest (0.33) at the upper end of that range.", "The remaining notes are on the crystal's structure and ground state.", "The ground state leaves out spin–orbit coupling, which is strong on Rh, and can change or remove the moments, and with them the order and any gap."]}, "run_times": {"this_property": ["Our DFT code, r²SCAN single point with density of states (16 atoms, 280 k-points, 1,729-point k-mesh for the density of states, spin-polarised): 4.6 min on 16 vCPUs (Intel Xeon)."]}}